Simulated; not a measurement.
{"formula": "Cs2Li2SiO4", "space_group": "P-1", "property": "electric field gradients and quadrupole couplings", "method": {"name": "r²SCAN", "program": "dft", "known_error": "In our tests on 74 crystals, 83 quadrupole couplings of various elements lay typically 10% from the measured ones, and within 25% four times in five, though small ones can be far off."}, "notes": ["The gradients are for atoms at rest. Vzz is the tensor's principal value of largest size. A coupling is the size of eQVzz/h, for the isotope's tabulated quadrupole moment Q (Stone, IAEA, INDC(NDS)-0833, 2021). A site's number counts its element's sites in the structure's order.", "The remaining notes are on the crystal's structure and ground state.", "The gap in r²SCAN is typically 20 to 30% too narrow, by our tests."], "caution": "Some of these results are doubtful; see the notes after them.", "values": {"sites": {"Cs1": {"Vzz_1e21_V_per_m2": 12.3, "asymmetry": 0.36, "isotope": "133Cs", "quadrupole_coupling_size_MHz": 1.02, "highest_NQR_line_MHz": 0.216}, "Cs2": {"Vzz_1e21_V_per_m2": -7.06, "asymmetry": 0.9, "isotope": "133Cs", "quadrupole_coupling_size_MHz": 0.586, "highest_NQR_line_MHz": 0.115}, "Li1": {"Vzz_1e21_V_per_m2": 0.189, "asymmetry": 0.26, "Vzz_axis": "at 74° to its shortest bond (to O)", "isotope": "7Li", "quadrupole_coupling_size_MHz": 0.183, "highest_NQR_line_MHz": 0.092}, "Li2": {"Vzz_1e21_V_per_m2": 0.29, "asymmetry": 0.69, "Vzz_axis": "at 80° to its shortest bond (to O)", "isotope": "7Li", "quadrupole_coupling_size_MHz": 0.283, "highest_NQR_line_MHz": 0.153}, "Si": {"Vzz_1e21_V_per_m2": -1.83, "asymmetry": 0.93}, "O1": {"Vzz_1e21_V_per_m2": 4.6, "asymmetry": 0.32, "isotope": "17O", "quadrupole_coupling_size_MHz": 2.85, "highest_NQR_line_MHz": 0.838}, "O2": {"Vzz_1e21_V_per_m2": 3.96, "asymmetry": 0.32, "isotope": "17O", "quadrupole_coupling_size_MHz": 2.45, "highest_NQR_line_MHz": 0.722}, "O3": {"Vzz_1e21_V_per_m2": 4.49, "asymmetry": 0.28, "isotope": "17O", "quadrupole_coupling_size_MHz": 2.78, "highest_NQR_line_MHz": 0.822}, "O4": {"Vzz_1e21_V_per_m2": 4.29, "asymmetry": 0.44, "isotope": "17O", "quadrupole_coupling_size_MHz": 2.65, "highest_NQR_line_MHz": 0.769}}}, "structure": {"cell": {"a": 5.551, "b": 5.749, "c": 9.307, "alpha": 84.06, "beta": 76.61, "gamma": 87.33}, "sites": [["Cs", "2i", 0.0173, 0.152, 0.2862], ["Cs", "2i", 0.2876, 0.7329, 0.0168], ["Li", "2i", 0.1979, 0.5891, 0.421], ["Li", "2i", 0.4346, 0.1866, 0.4396], ["Si", "2i", 0.359, 0.3164, 0.7024], ["O", "2i", 0.149, 0.3589, 0.5994], ["O", "2i", 0.237, 0.2057, 0.8694], ["O", "2i", 0.4241, 0.8595, 0.3896], ["O", "2i", 0.4952, 0.4422, 0.2939]], "relaxed_in": "r²SCAN", "starting_structure": "a calculated one from the Materials Project"}, "ground_state": {"method": "r²SCAN", "program": "dft", "energy_above_hull_meV_per_atom": 0, "magnetic_order": "none"}, "notes_on_the_results": {"notes": ["Where the asymmetry is near 1, Vzz's sign and axis say little."]}, "run_times": {"this_property": ["r²SCAN single point with electric field gradients (18 atoms, 160 k-points): 12 s on 16 vCPUs (AMD EPYC)."]}}